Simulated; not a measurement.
{"formula": "Al2GeSe", "space_group": "I-42d", "property": "point defect", "of": {"defect": "Ge vacancy"}, "method": {"name": "HSE06 supercell at one k-point, with the atoms held where r²SCAN left them after a search in PBEsol, and corrected for its size", "program": "VASP 6.6.1, with our DFT code for the band gap and the permittivities, and pydefect 0.10.1 for the correction", "known_error": "Seven anion vacancies' levels were 0.5 eV from measured ones on average."}, "notes": ["Charges from +4 to −4 were calculated, in a supercell of 48 atoms whose images lie 10.7 Å apart. There, at one mean-value k-point, away from Γ, VASP relaxed 26 defect structures with PBEsol, and then, with r²SCAN, the best at each charge that the defect held. A relaxation stops, often at its first step in the second functional, once it is predicted to gain under 4 meV more in the first or 8 meV in the second, and that gain is counted. One that runs out of steps may have up to 50 meV left. The size correction (after Kumagai and Oba) uses a static permittivity of 12.1 to 12.4 by axis.", "VASP then ran HSE06 on six of the defect's structures and on the perfect cell, with the atoms held. Those are the states that were stable in r²SCAN or might become so, and the hybrid hasn't tested any other charge. The valence-band top is the perfect cell's highest level, moved by r²SCAN's step from its k-point to the true top, and the gap of 1.8 eV is HSE06's by our DFT code.", "Only the nearest neighbours are listed, so longer bonds may be left out.", "The remaining notes are on the crystal's structure and ground state.", "The gap in r²SCAN is typically 20 to 30% too narrow, by our tests."], "caution": "Some of these results are doubtful; see the notes after them.", "structure": {"cell": {"a": 5.723, "c": 11.576}, "sites": [["Al", "8d", 0.2317, 0.25, 0.125], ["Ge", "4a", 0, 0, 0], ["Se", "4b", 0, 0, 0.5]], "relaxed_in": "r²SCAN", "starting_structure": "a calculated one from the Alexandria database"}, "values": {"host_band_gap_eV": 1.81, "stable_charges": [2, 0, -2], "further_charges_may_be_stable": true, "transition_levels": [{"charges": "+2/0", "above_valence_band_eV": 0.33, "below_conduction_band_eV": 1.48}, {"charges": "0/-2", "above_valence_band_eV": 1.16, "below_conduction_band_eV": 0.65}]}, "ground_state": {"method": "r²SCAN", "program": "our DFT code", "energy_above_hull_meV_per_atom": 13, "magnetic_order": "none"}, "notes_on_the_results": {"notes": ["As the Fermi level rises through the gap, the defect's charge goes from +2 to 0, then −2. (+2/0) lies 0.33 eV above the valence-band top and 1.48 eV below the conduction-band bottom. It takes more than one electron at once (negative U), and there the charge +1 lies 0.15 eV higher. (0/−2) lies 1.16 eV above the valence-band top and 0.65 eV below the conduction-band bottom. It takes more than one electron at once, but there the charge −1 lies 0.08 eV higher, so near that a negative U isn't shown.", "Counting from the valence-band top, the study from r²SCAN's energies, in the same gap, has (+2/0) at 0.34 eV; (0/−2) at 1.11 eV.", "At a charge of +2, its 4 nearest Al (at first 2.43 Å away) move by up to 0.7 Å outwards and 0.3 Å inwards. At a charge of 0, one Al atom nearby moves 1.0 Å, and then has 1 Ge at 2.42 Å, 1 Se at 2.53 Å and 1 Al at 2.75 Å, while one other Al atom moves 0.9 Å. At a charge of −2, one Al atom nearby moves 1.7 Å towards the site, and then has 3 Al at 2.53 to 2.67 Å and 1 Ge at 2.67 Å.", "The study in r²SCAN has these doubts, which the hybrid hasn't tested. With the Fermi level at the valence-band top, Se on Ge's site and a distant vacancy of Se together cost 1.5 eV less, so there this vacancy may turn into such a pair."]}, "run_times": {"this_property": ["Our DFT code, r²SCAN single point (8 atoms, 75 k-points): 6 s on 4 vCPUs (AMD EPYC).", "Our DFT code, HSE06 single point with band energies (8 atoms, 75 k-points, bands at 6 k-points): 67 s on 16 vCPUs (AMD EPYC).", "Our DFT code, r²SCAN single point with band energies (8 atoms, 5×5×5 k-mesh, bands at 4 k-points): 7 s on 4 vCPUs (AMD EPYC).", "Our DFT code, r²SCAN DFPT Γ-point phonons, permittivity and Born charges with their ground state (8 atoms, 75 k-points, further k-points of its own for the field's response): 32 s on 16 vCPUs (AMD EPYC).", "pydefect, finite-size charge corrections, 33 runs: 2 to 4 s each on 4 vCPUs, summing to 84 s.", "Its runs, timed or not, include those on the perfect crystal, and the semilocal search for the defect's structures."]}}